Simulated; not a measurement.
{"material": "ZrRuSi on H-terminated diamond(001)", "family": "contacts to diamond", "design": {"semiconductor": "diamond", "face": "(001)", "contact": "ZrRuSi", "termination": "H"}, "name": "ZrRuSi on H-terminated diamond(001)", "semiconductor": "diamond", "semiconductor_face": "(001)", "contact": "ZrRuSi", "contact_structure": "relaxed from COD 1527597", "contact_space_group": "P-62m", "spin": "none, so any magnetic order is left out", "terminating_element": "H", "segregated_element": null, "method": "Periodic cells of alternating semiconductor and contact, each with two interfaces and its own orientation of the contact, which takes the strain. The learned potential PET-MAD chose each cell's endings and arrangement. Our DFT code then relaxed all but the semiconductor's middle in r²SCAN (PAW, 480 eV). A barrier joins r²SCAN's Fermi level to the bulk's HSE06 band edges through the electrostatic potential in that middle, with spin–orbit coupling in the valence edge. It and the interface energy are means of the cell's two interfaces. The interface energy is against the bulk semiconductor and the strained contact, whose strain energy is the learned potential's, at the chemical potentials given, which are in the middle of any range that is left free, and against the pure element for any added atoms. That with no reservoir has each cell at the potentials that favour it least, of those that the two crystals allow. A relaxation has settled once its forces are under 0.12 eV/Å and the next step promises under 0.03 eV, or once they are under 0.35 eV/Å and two steps have gained under 0.03 eV.", "check_against_measurements": {"summary": "This method failed its comparison with measurements on such contacts. Against published hole barriers of 38 contacts on bare or terminated diamond, it was 0.62 eV off (root mean square), and 0.31 eV too high on average. The difference between two contacts or terminations was 0.66 eV off, which ties with the 0.67 eV of predicting none. Compounds and interface energies are unchecked. That comparison came before terminated faces were made to keep their order, and a rerun of most of those cases was no better. The calculated gap is 5.30 eV, against a measured 5.47 (as quoted by Baumann and Nemanich, Journal of Applied Physics 83, 2072, 1998). So these values are this method's, and aren't known to be a real contact's.", "properties": {}}, "notes": ["with one cell, the barrier is that of the arrangement found, and another search could give a different one", "every interface is clean and at 0 K; the search lets the outer 3 to 4 Å of each crystal mix, which for a reactive metal can take up most or all of the contact, as that may be only 11 Å thick", "the search is short and can miss the lowest arrangement, and the barriers have no image lowering or band bending", "the k-mesh is shifted to leave out the zone's centre, so states at a band's very edge aren't sampled; a negative barrier means that the Fermi level lies in the band, and its size is rough", "VASP supplied the band edges' small steps from the k-mesh to the true extrema, and the spin–orbit shift", "each face has one terminating atom for each of its outer atoms, and the search favoured arrangements that keep that layer on it under the contact"], "caution": "Some of these results are doubtful; see the notes after them.", "electron_barrier_eV": 4.89, "hole_barrier_eV": 0.41, "hse06_band_gap_eV": 5.3, "interface_energy_J_per_m2": 2.05, "interface_energy_with_no_reservoir_J_per_m2": 2.68, "values_are": "means over the cells", "cells_without_a_result": 0, "barrier_standard_error_eV": 0.14, "barrier_standard_error_is": "from the 0.14 eV by which such a contact's cells usually scatter", "chemical_potentials_against_the_elements_eV": {"C": 0.0, "Zr": -0.99, "Ru": -0.99, "Si": -0.99}, "cells": [{"contact_face": "(10-10)", "contact_strains_percent": [6.6, -3.7], "area_angstrom2": 50.7, "formula": "C176H16Ru12Si16Zr16", "electron_barrier_eV": 4.89, "hole_barrier_eV": 0.41, "interface_energy_J_per_m2": 2.05, "k_mesh": [4, 4, 1], "largest_force_eV_per_angstrom": 0.303, "relaxation_settled": true, "thickest_mixed_layer_angstrom": 0.0, "contact_atoms": 44, "contact_atoms_over_3.6_angstrom_from_the_semiconductors": 44, "structure_from_the_learned_potential": {"lattice_angstrom": [[5.035, 5.035, 0.0], [-5.035, 5.035, 0.0], [2.996, -3.443, 39.472]], "species": ["Ru", "Ru", "Si", "Si", "Zr", "Zr", "Zr", "Zr", "Si", "Si", "H", "H", "H", "H", "H", "H", "H", "H", "C", "C", "C", "C", "C", "C", "C", "C", "C", "C", "C", "C", "C", "C", "C", "C", "C", "C", "C", "C", "C", "C", "C", "C", "C", "C", "C", "C", "C", "C", "C", "C", "C", "C", "C", "C", "C", "C", "C", "C", "C", "C", "C", "C", "C", "C", "C", "C", "C", "C", "C", "C", "C", "C", "C", "C", "C", "C", "C", "C", "C", "C", "C", "C", "C", "C", "C", "C", "C", "C", "C", "C", "C", "C", "C", "C", "C", "C", "C", "C", "C", "C", "C", "C", "C", "C", "C", "C", "C", "C", "C", "C", "C", "C", "C", "C", "C", "C", "C", "C", "C", "C", "C", "C", "C", "C", "C", "C", "C", "C", "C", "C", "C", "C", "C", "C", "C", "C", "C", "C", "C", "C", "C", "C", "C", "C", "C", "C", "C", "C", "C", "C", "C", "C", "C", "C", "C", "C", "C", "C", "C", "C", "C", "C", "C", "C", "C", "C", "C", "C", "C", "C", "C", "C", "C", "C", "C", "C", "C", "C", "C", "C", "C", "C", "C", "C", "C", "C", "C", "C", "C", "C", "C", "C", "C", "C", "H", "H", "H", "H", "H", "H", "H", "H", "Si", "Si", "Zr", "Zr", "Zr", "Zr", "Si", "Si", "Ru", "Ru", "Si", "Si", "Zr", "Zr", "Ru", "Ru", "Ru", "Ru", "Si", "Si", "Zr", "Zr", "Zr", "Zr", "Si", "Si", "Ru", "Ru", "Si", "Si", "Zr", "Zr", "Ru", "Ru"], "cartesian_positions_angstrom": [[-0.566, 9.885, -15.042], [2.253, 7.068, -15.04], [-2.301, 7.884, -14.502], [0.249, 5.336, -14.501], [-2.482, 5.153, -13.967], [0.001, 2.604, -14.079], [0.154, 7.79, -13.27], [2.587, 5.186, -13.059], [0.194, 10.387, -12.648], [2.747, 7.832, -12.641], [1.24, 3.781, -9.828], [-1.24, 1.263, -9.831], [-1.232, 8.818, -9.832], [1.23, 1.261, -9.824], [-1.245, 3.774, -9.831], [1.246, 6.302, -9.833], [-1.23, 6.302, -9.826], [1.229, 8.813, -9.829], [0.808, 3.784, -8.822], [-0.81, 1.263, -8.827], [-0.808, 8.816, -8.823], [0.804, 1.266, -8.82], [-0.811, 3.784, -8.829], [0.813, 6.297, -8.828], [-0.799, 6.301, -8.821], [0.808, 8.817, -8.822], [-1.165, 2.526, -8.018], [1.166, 2.526, -8.016], [-1.164, 5.041, -8.015], [3.871, 5.039, -8.015], [-3.873, 5.041, -8.013], [-1.168, 7.559, -8.013], [1.165, 5.041, -8.014], [1.165, 7.555, -8.016], [-2.518, 2.522, -7.207], [-2.521, 5.04, -7.203], [-2.52, 7.562, -7.202], [2.517, 5.042, -7.204], [0.001, 2.521, -7.028], [0.001, 5.043, -7.024], [5.034, 5.042, -7.026], [0.0, 7.558, -7.026], [2.514, 3.785, -6.278], [2.516, 6.301, -6.278], [-2.52, 3.779, -6.278], [-2.517, 6.301, -6.28], [0.004, 1.265, -6.176], [-0.001, 3.781, -6.179], [-0.001, 6.302, -6.175], [0.0, 8.818, -6.177], [1.27, 6.296, -5.338], [3.764, 6.294, -5.339], [-1.274, 6.298, -5.334], [-1.273, 3.777, -5.34], [-3.764, 3.78, -5.338], [3.762, 3.781, -5.34], [1.27, 3.78, -5.341], [-3.76, 6.298, -5.338], [-1.272, 5.035, -4.45], [1.272, 5.037, -4.448], [1.272, 7.556, -4.451], [3.763, 5.038, -4.448], [-1.273, 7.56, -4.45], [-3.763, 5.039, -4.449], [-1.272, 2.518, -4.453], [1.273, 2.523, -4.452], [0.0, 0.0, -3.561], [0.0, 2.518, -3.561], [-2.518, 2.518, -3.561], [-2.518, 5.036, -3.561], [2.518, 2.518, -3.561], [2.518, 5.036, -3.561], [0.0, 5.036, -3.561], [0.0, 7.553, -3.561], [0.0, 1.259, -2.67], [0.0, 3.777, -2.67], [-2.518, 3.777, -2.67], [-2.518, 6.294, -2.67], [2.518, 3.777, -2.67], [2.518, 6.294, -2.67], [0.0, 6.294, -2.67], [0.0, 8.812, -2.67], [-3.777, 3.777, -1.78], [1.259, 1.259, -1.78], [-1.259, 1.259, -1.78], [-1.259, 3.777, -1.78], [-1.259, 6.294, -1.78], [3.777, 3.777, -1.78], [1.259, 3.777, -1.78], [1.259, 6.294, -1.78], [-3.777, 5.036, -0.89], [1.259, 2.518, -0.89], [-1.259, 2.518, -0.89], [-1.259, 5.036, -0.89], [-1.259, 7.553, -0.89], [3.777, 5.036, -0.89], [1.259, 5.036, -0.89], [1.259, 7.553, -0.89], [-2.518, 2.518, 0.0], [-2.518, 5.036, 0.0], [0.0, 0.0, 0.0], [0.0, 2.518, 0.0], [0.0, 5.036, 0.0], [0.0, 7.553, 0.0], [2.518, 2.518, 0.0], [2.518, 5.036, 0.0], [-2.518, 3.777, 0.89], [-2.518, 6.294, 0.89], [0.0, 1.259, 0.89], [0.0, 3.777, 0.89], [0.0, 6.294, 0.89], [0.0, 8.812, 0.89], [2.518, 3.777, 0.89], [2.518, 6.294, 0.89], [-1.259, 1.259, 1.78], [-1.259, 3.777, 1.78], [-3.777, 3.777, 1.78], [1.259, 1.259, 1.78], [1.259, 3.777, 1.78], [1.259, 6.294, 1.78], [-1.259, 6.294, 1.78], [3.777, 3.777, 1.78], [-1.259, 2.518, 2.67], [-1.259, 5.036, 2.67], [-3.777, 5.036, 2.67], [1.259, 2.518, 2.67], [1.259, 5.036, 2.67], [1.259, 7.553, 2.67], [-1.259, 7.553, 2.67], [3.777, 5.036, 2.67], [0.0, 0.0, 3.561], [0.0, 2.518, 3.561], [-2.518, 2.518, 3.561], [-2.518, 5.036, 3.561], [2.518, 2.518, 3.561], [2.518, 5.036, 3.561], [0.0, 5.036, 3.561], [0.0, 7.553, 3.561], [-2.519, 3.777, 4.445], [2.517, 6.295, 4.444], [2.514, 3.777, 4.444], [-2.52, 6.293, 4.443], [-0.004, 8.811, 4.454], [-0.003, 6.295, 4.456], [-0.003, 1.259, 4.456], [0.001, 3.776, 4.457], [-1.274, 3.778, 5.338], [-3.763, 6.294, 5.337], [3.759, 6.296, 5.34], [-3.764, 3.778, 5.335], [3.76, 3.774, 5.338], [-1.278, 6.294, 5.338], [1.272, 6.294, 5.336], [1.272, 3.78, 5.34], [1.27, 2.519, 6.224], [3.762, 5.036, 6.226], [1.268, 7.554, 6.223], [-1.278, 7.551, 6.228], [-1.28, 2.518, 6.225], [1.268, 5.038, 6.229], [-3.766, 5.037, 6.225], [-1.277, 5.036, 6.223], [-0.002, 7.556, 7.065], [-0.007, 5.035, 7.063], [-0.005, 2.515, 7.06], [5.034, 5.037, 7.065], [2.512, 2.52, 7.169], [2.515, 5.038, 7.164], [2.511, 7.551, 7.169], [-2.52, 5.034, 7.168], [-0.004, 8.816, 7.918], [-0.005, 3.774, 7.914], [-0.007, 6.295, 7.914], [-0.006, 1.26, 7.918], [-2.523, 6.298, 8.095], [2.513, 6.291, 8.097], [-2.52, 3.773, 8.095], [2.51, 3.78, 8.093], [-1.168, 3.775, 8.907], [1.162, 8.813, 8.904], [1.158, 1.263, 8.908], [1.158, 3.775, 8.907], [1.156, 6.297, 8.903], [-1.169, 1.256, 8.909], [-1.172, 8.811, 8.904], [-1.169, 6.293, 8.903], [-0.817, 2.517, 9.717], [0.802, 7.556, 9.713], [-4.232, 5.036, 9.716], [0.803, 5.038, 9.709], [-0.813, 5.035, 9.71], [0.797, 2.518, 9.718], [-0.812, 7.551, 9.712], [4.222, 5.033, 9.714], [-3.797, 5.043, 10.721], [-1.248, 2.527, 10.723], [-1.247, 5.038, 10.712], [1.234, 5.04, 10.711], [1.234, 7.55, 10.717], [1.232, 2.522, 10.721], [-1.238, 7.545, 10.717], [3.788, 5.03, 10.718], [-1.855, 6.927, 13.495], [0.694, 4.379, 13.508], [0.534, 1.732, 13.911], [-1.902, 4.331, 14.116], [2.995, 4.19, 14.925], [0.498, 6.736, 14.836], [-4.344, 4.434, 15.363], [-1.798, 1.888, 15.362], [-2.613, 6.433, 15.898], [0.199, 3.615, 15.902], [-0.64, 5.591, 17.111], [2.077, 3.276, 17.38], [-2.579, 3.652, 17.292], [-0.044, 1.153, 17.337], [1.813, 5.772, 17.265], [-0.463, 8.046, 17.264], [0.085, 3.842, 18.73], [-2.389, 6.318, 18.728], [-1.843, 1.915, 19.22], [-4.317, 4.389, 19.22], [0.469, 6.701, 19.626], [3.062, 4.258, 19.654], [-1.97, 4.263, 20.668], [0.468, 1.666, 20.711], [0.721, 4.39, 21.114], [-1.844, 6.954, 21.113], [2.669, 6.298, 21.603], [0.064, 8.901, 21.604], [-2.963, 3.271, 22.93], [-0.632, 0.564, 23.24], [-0.04, 6.194, 22.989], [2.461, 3.657, 23.043], [-0.459, 3.016, 23.063], [-3.216, 5.776, 23.065]]}, "structure_relaxed_in_r2scan": {"lattice_angstrom": [[5.035, 5.035, 0.0], [-5.035, 5.035, 0.0], [2.996, -3.433, 39.507]], "species": ["Ru", "Ru", "Si", "Si", "Zr", "Zr", "Zr", "Zr", "Si", "Si", "H", "H", "H", "H", "H", "H", "H", "H", "C", "C", "C", "C", "C", "C", "C", "C", "C", "C", "C", "C", "C", "C", "C", "C", "C", "C", "C", "C", "C", "C", "C", "C", "C", "C", "C", "C", "C", "C", "C", "C", "C", "C", "C", "C", "C", "C", "C", "C", "C", "C", "C", "C", "C", "C", "C", "C", "C", "C", "C", "C", "C", "C", "C", "C", "C", "C", "C", "C", "C", "C", "C", "C", "C", "C", "C", "C", "C", "C", "C", "C", "C", "C", "C", "C", "C", "C", "C", "C", "C", "C", "C", "C", "C", "C", "C", "C", "C", "C", "C", "C", "C", "C", "C", "C", "C", "C", "C", "C", "C", "C", "C", "C", "C", "C", "C", "C", "C", "C", "C", "C", "C", "C", "C", "C", "C", "C", "C", "C", "C", "C", "C", "C", "C", "C", "C", "C", "C", "C", "C", "C", "C", "C", "C", "C", "C", "C", "C", "C", "C", "C", "C", "C", "C", "C", "C", "C", "C", "C", "C", "C", "C", "C", "C", "C", "C", "C", "C", "C", "C", "C", "C", "C", "C", "C", "C", "C", "C", "C", "C", "C", "C", "C", "C", "C", "H", "H", "H", "H", "H", "H", "H", "H", "Si", "Si", "Zr", "Zr", "Zr", "Zr", "Si", "Si", "Ru", "Ru", "Si", "Si", "Zr", "Zr", "Ru", "Ru", "Ru", "Ru", "Si", "Si", "Zr", "Zr", "Zr", "Zr", "Si", "Si", "Ru", "Ru", "Si", "Si", "Zr", "Zr", "Ru", "Ru"], "cartesian_positions_angstrom": [[-0.585, 9.857, -15.079], [2.235, 7.041, -15.075], [-2.297, 7.881, -14.52], [0.256, 5.327, -14.519], [-2.459, 5.164, -13.961], [-0.001, 2.588, -14.079], [0.192, 7.816, -13.341], [2.596, 5.184, -13.062], [0.183, 10.378, -12.689], [2.757, 7.807, -12.679], [1.229, 3.773, -9.839], [-1.231, 1.272, -9.845], [-1.234, 8.814, -9.838], [1.224, 1.26, -9.838], [-1.23, 3.775, -9.84], [1.241, 6.309, -9.836], [-1.238, 6.295, -9.834], [1.228, 8.821, -9.839], [0.806, 3.779, -8.827], [-0.811, 1.26, -8.835], [-0.808, 8.815, -8.83], [0.807, 1.261, -8.827], [-0.812, 3.775, -8.83], [0.812, 6.295, -8.828], [-0.808, 6.296, -8.827], [0.811, 8.814, -8.828], [-1.169, 2.516, -8.021], [1.168, 2.519, -8.02], [-1.17, 5.034, -8.019], [3.869, 5.038, -8.02], [-3.867, 5.037, -8.02], [-1.168, 7.557, -8.02], [1.165, 5.036, -8.018], [1.168, 7.554, -8.02], [-2.518, 2.522, -7.216], [-2.519, 5.037, -7.211], [-2.518, 7.559, -7.212], [2.518, 5.037, -7.216], [-0.001, 2.52, -7.031], [-0.002, 5.038, -7.026], [5.036, 5.038, -7.031], [0.0, 7.555, -7.032], [2.515, 3.782, -6.282], [2.517, 6.298, -6.288], [-2.517, 3.777, -6.283], [-2.519, 6.3, -6.285], [0.001, 1.262, -6.178], [0.0, 3.777, -6.176], [-0.001, 6.3, -6.175], [-0.001, 8.814, -6.178], [1.273, 6.295, -5.341], [3.763, 6.294, -5.341], [-1.272, 6.295, -5.339], [-1.271, 3.777, -5.341], [-3.765, 3.777, -5.34], [3.763, 3.779, -5.342], [1.271, 3.778, -5.341], [-3.764, 6.295, -5.34], [-1.272, 5.036, -4.452], [1.271, 5.037, -4.452], [1.273, 7.553, -4.451], [3.763, 5.036, -4.45], [-1.273, 7.555, -4.451], [-3.763, 5.037, -4.451], [-1.271, 2.518, -4.451], [1.272, 2.519, -4.452], [0.0, 0.0, -3.561], [0.0, 2.518, -3.561], [-2.518, 2.518, -3.561], [-2.518, 5.036, -3.561], [2.518, 2.518, -3.561], [2.518, 5.036, -3.561], [0.0, 5.036, -3.561], [0.0, 7.553, -3.561], [0.0, 1.259, -2.67], [0.0, 3.777, -2.67], [-2.518, 3.777, -2.67], [-2.518, 6.294, -2.67], [2.518, 3.777, -2.67], [2.518, 6.294, -2.67], [0.0, 6.294, -2.67], [0.0, 8.812, -2.67], [-3.777, 3.777, -1.78], [1.259, 1.259, -1.78], [-1.259, 1.259, -1.78], [-1.259, 3.777, -1.78], [-1.259, 6.294, -1.78], [3.777, 3.777, -1.78], [1.259, 3.777, -1.78], [1.259, 6.294, -1.78], [-3.777, 5.036, -0.89], [1.259, 2.518, -0.89], [-1.259, 2.518, -0.89], [-1.259, 5.036, -0.89], [-1.259, 7.553, -0.89], [3.777, 5.036, -0.89], [1.259, 5.036, -0.89], [1.259, 7.553, -0.89], [-2.518, 2.518, 0.0], [-2.518, 5.036, 0.0], [0.0, 0.0, 0.0], [0.0, 2.518, 0.0], [0.0, 5.036, 0.0], [0.0, 7.553, 0.0], [2.518, 2.518, 0.0], [2.518, 5.036, 0.0], [-2.518, 3.777, 0.89], [-2.518, 6.294, 0.89], [0.0, 1.259, 0.89], [0.0, 3.777, 0.89], [0.0, 6.294, 0.89], [0.0, 8.812, 0.89], [2.518, 3.777, 0.89], [2.518, 6.294, 0.89], [-1.259, 1.259, 1.78], [-1.259, 3.777, 1.78], [-3.777, 3.777, 1.78], [1.259, 1.259, 1.78], [1.259, 3.777, 1.78], [1.259, 6.294, 1.78], [-1.259, 6.294, 1.78], [3.777, 3.777, 1.78], [-1.259, 2.518, 2.67], [-1.259, 5.036, 2.67], [-3.777, 5.036, 2.67], [1.259, 2.518, 2.67], [1.259, 5.036, 2.67], [1.259, 7.553, 2.67], [-1.259, 7.553, 2.67], [3.777, 5.036, 2.67], [0.0, 0.0, 3.561], [0.0, 2.518, 3.561], [-2.518, 2.518, 3.561], [-2.518, 5.036, 3.561], [2.518, 2.518, 3.561], [2.518, 5.036, 3.561], [0.0, 5.036, 3.561], [0.0, 7.553, 3.561], [-2.52, 3.777, 4.442], [2.517, 6.294, 4.445], [2.519, 3.776, 4.442], [-2.519, 6.294, 4.443], [-0.0, 8.812, 4.462], [-0.002, 6.294, 4.457], [-0.003, 1.26, 4.458], [-0.0, 3.777, 4.454], [-1.273, 3.776, 5.335], [-3.764, 6.293, 5.337], [3.76, 6.293, 5.34], [-3.76, 3.777, 5.339], [3.759, 3.775, 5.339], [-1.277, 6.297, 5.338], [1.272, 6.296, 5.338], [1.274, 3.779, 5.336], [1.272, 2.516, 6.229], [3.76, 5.034, 6.229], [1.271, 7.555, 6.23], [-1.274, 7.554, 6.231], [-1.277, 2.517, 6.231], [1.272, 5.038, 6.232], [-3.762, 5.035, 6.229], [-1.275, 5.036, 6.229], [-0.001, 7.554, 7.068], [-0.002, 5.031, 7.07], [-0.002, 2.518, 7.068], [5.034, 5.037, 7.065], [2.517, 2.518, 7.179], [2.519, 5.037, 7.178], [2.513, 7.551, 7.179], [-2.521, 5.036, 7.179], [-0.001, 8.814, 7.92], [-0.002, 3.774, 7.921], [-0.003, 6.294, 7.918], [-0.004, 1.258, 7.921], [-2.523, 6.294, 8.103], [2.518, 6.294, 8.103], [-2.517, 3.775, 8.104], [2.513, 3.779, 8.103], [-1.169, 3.777, 8.911], [1.168, 8.811, 8.913], [1.166, 1.258, 8.913], [1.165, 3.779, 8.91], [1.168, 6.298, 8.907], [-1.173, 1.253, 8.914], [-1.172, 8.81, 8.911], [-1.172, 6.293, 8.909], [-0.818, 2.513, 9.722], [0.806, 7.553, 9.724], [-4.231, 5.033, 9.723], [0.809, 5.038, 9.718], [-0.806, 5.034, 9.722], [0.806, 2.515, 9.718], [-0.811, 7.552, 9.72], [4.22, 5.032, 9.722], [-3.798, 5.032, 10.731], [-1.244, 2.506, 10.731], [-1.222, 5.042, 10.733], [1.224, 5.043, 10.729], [1.234, 7.551, 10.733], [1.239, 2.514, 10.726], [-1.232, 7.56, 10.729], [3.787, 5.025, 10.727], [-1.856, 6.938, 13.509], [0.706, 4.376, 13.514], [0.556, 1.755, 13.872], [-1.851, 4.38, 14.172], [3.0, 4.195, 14.874], [0.537, 6.77, 14.79], [-4.339, 4.45, 15.341], [-1.783, 1.893, 15.342], [-2.63, 6.423, 15.9], [0.192, 3.601, 15.903], [-0.659, 5.572, 17.043], [2.101, 3.296, 17.337], [-2.604, 3.628, 17.297], [-0.05, 1.146, 17.308], [1.792, 5.773, 17.25], [-0.458, 8.023, 17.248], [0.088, 3.848, 18.714], [-2.384, 6.32, 18.712], [-1.833, 1.9, 19.219], [-4.332, 4.398, 19.22], [0.468, 6.699, 19.576], [3.043, 4.239, 19.642], [-1.991, 4.241, 20.677], [0.466, 1.662, 20.757], [0.708, 4.398, 21.11], [-1.833, 6.941, 21.11], [2.687, 6.292, 21.616], [0.06, 8.918, 21.618], [-2.968, 3.264, 22.954], [-0.653, 0.542, 23.298], [-0.05, 6.182, 23.018], [2.431, 3.627, 23.033], [-0.468, 2.996, 23.081], [-3.234, 5.764, 23.08]]}}], "notes_on_the_results": {"notes": ["at hole barriers under 0.59 eV the Fermi level is inside r²SCAN's own valence band, whose holes may hold the barrier up", "the search could add or remove atoms at the chemical potentials given, as if from a reservoir, and the interface energy includes what that gained; had the two crystals been their only source, with pure elements left over, the same cells would give 2.68 J/m², or less if those elements reacted in turn"]}, "run_times": ["structure search with the learned potential PET-MAD, 2 runs (198 to 236 atoms): 1,832 to 2,313 s each on 16 vCPUs (AMD EPYC).", "r²SCAN relaxation in our DFT code (236 atoms): 246 s on 16 vCPUs (AMD EPYC).", "r²SCAN single point in our DFT code (236 atoms): 798 s on 16 vCPUs (AMD EPYC)."]}